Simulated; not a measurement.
{"step": "Al(Me-amd)I* → Al(Me-amd)* + I*", "abbreviations": {"Me-amd": "N,N'-dimethylacetamidinate, C4H9N2"}, "face": "CoAl(110)", "about": "Part of a network of reactions for the thermal atomic layer deposition of CoAl on itself. The slab was cut from the crystal at rev-vdW-DF2's lattice (a = 2.839 Å), and is 6.2 Å thick, with its lowest 50% of atoms held and Al and Co outermost. It's the face that NiAl and RhAl have lowest in rev-vdW-DF2, and its surface energy is 5% above that of CoAl's own lowest, (210), at the middle of the film's range of chemical potentials. In rev-vdW-DF2's tests of this slab with Cl, CO and an adatom, a finer k-mesh than the energies' moved an energy of adsorption by up to 0.02 eV (0.8%), a wider cell (where the site was the same) by 0.006 eV (0.3%), and more held layers by 0.04 eV (1.9%), where the percentages are of those energies' mean size. The clean slab has no moment in rev-vdW-DF2, but r²SCAN+rVV10 has a magnetic state that is 41 meV an atom lower, which isn't used.", "method": "Plane-wave PAW DFT in our DFT code. rev-vdW-DF2 made the structures and vibrations, from starts that learned potentials proposed, and r²SCAN+rVV10, optB88-vdW and RPBE are single points on those structures. optB88-vdW is close kin to rev-vdW-DF2, so their agreement shows little, and RPBE has no dispersion, so it binds large fragments too weakly. A star marks what is adsorbed. Each fragment is alone in its cell on a clean face, where a film that grows is crowded and rough. Energies are electronic, with no zero-point energy unless they say so. The slab is Al32Co32, with its lowest 32 atoms held, in a cell of 0.91 nm² by 25 Å, with a dipole correction. Its k-mesh is 2×2 shifted for structures and 3×3 shifted for energies, which are extrapolated from a Gaussian smearing of 0.2 eV. Each energy had a search for lower electronic states. rev-vdW-DF2's also tested for a magnet, and the other methods have spin only where it found one. Wavenumbers are with the slab held still, so by the reduced mass the stretch of a bond to one of its atoms is too low, by up to about half where that atom is much the lighter. Reactants and products are each at their lowest found, and apart, from runs that aren't among those timed here. Atoms count as bonded within 1.22 times the sum of their covalent radii plus 0.1 Å, and hollows of different stacking aren't told apart.", "search": "The learned potential PET-MAD began 18 scans and 40 guesses with the bonds half made, and refined the lowest, which it also tried at 24 other places. Another learned potential climbed from 32 copies of the lowest tops. A second search began from a low pose of Al(Me-amd)I* that DFT had relaxed, and DFT also tried pulling that apart. DFT tried 3 of the lowest paths, and a lower one may exist. Moves between sites and conformers are taken to be faster than the step. One calculator jumped between all these structures, which is the likely cause of any warning on its trajectory's energy.", "known_errors": ["Against 15 barriers of small molecules on Ru, Rh, Ir and NiAl, derived from measurements (three are those of functionals that match molecular beams, one of them RPBE), the mean absolute error was 0.41 eV (46% of the mean size) in rev-vdW-DF2, 0.50 (55%) in r²SCAN+rVV10, 0.35 (39%) in optB88-vdW and 0.16 (18%) in RPBE. On average rev-vdW-DF2 put the 7 from the gas 0.56 eV (77%) too low, the 5 splittings on the surface 0.29 eV (31%) too low and the 3 recombinations 0.28 eV (22%) too high. In rev-vdW-DF2, 29 differences between them of over 0.2 eV (0.87 on average) were 58% off, and 86% had the right sign. So rev-vdW-DF2 missed our pass mark (0.2 eV and 25%, with differences under 50% off and 85% right in sign). RPBE met it. Trends between faces are barely tested. No measured case had a halogen, a precursor or a large ligand, or was on Mo or a silicide.", "In all 26 whole reactions that were checked against tabulated enthalpies (of metal halides, carbonyls and RuO₄), all four methods put the way from the gaseous precursor to the film too far uphill, by a mean 1.6 to 1.9 eV a molecule (47% to 57% of the mean size). Their spread doesn't show this error, and how it's shared among the steps is unknown.", "A random 162 steps were searched again on PET-MAD alone, about three times as hard and from another seed. In rev-vdW-DF2 its top was over 0.1 eV lower (about 14% of a typical barrier) in 24, and that much higher in 11. Only 10 of the lower ones were converged saddles that lead to the products, and those were at most 0.5 eV lower.", "As a test of the program alone, VASP made r²SCAN+rVV10 single points on the same structures for 1099 steps of smaller fragments without spin. Its barriers differed from our DFT code's by a mean 0.004 eV (0.6% of their mean size), and by at most 0.03."], "outcome": "The top is a saddle that was converged on DFT's forces, with a negative curvature along its mode. DFT relaxations from its two sides gave the structures before and after it. Those could stop at 0.05 eV/Å, so either may be a shelf and no true minimum. The Al–I distance is already 3.46 Å in the minimum before this saddle, as such a bond is stretched in the reactant too. DFT also followed that first stretch, and its top lies 0.15 eV lower in rev-vdW-DF2, though that is no converged saddle.", "top_above_the_reactants_eV": {"rev-vdW-DF2": 0.17, "r²SCAN+rVV10": 0.18, "optB88-vdW": 0.15, "RPBE": 0.13, "range": "0.05 eV, 32% of their mean size (0.03 eV without RPBE)"}, "reaction_energy_eV": {"rev-vdW-DF2": -0.03, "r²SCAN+rVV10": -0.04, "optB88-vdW": -0.02, "RPBE": -0.15, "range": "0.13 eV, of values near zero (0.02 eV without RPBE)", "signs": "too near zero to tell"}, "rates": {"about": "By transition-state theory, at kT/h over the highest in free energy of the top and the two sides, with no tunnelling, diffusion or count of equivalent paths. Where two fragments meet, a constant is per site, and is to be multiplied by both coverages. The adsorbate's atoms vibrate harmonically on a rigid slab, with imaginary modes and those under 50 cm⁻¹ raised to that, which understates the entropy of what is loosely bound.", "°C": [200, 300, 400], "forward": {"rev-vdW-DF2_zero_point_change_to_the_top_eV": 0.0, "rev-vdW-DF2_prefactor_over_the_top_at_300_°C_per_s": "1.9e+12", "log10_rate_constant_per_s": {"rev-vdW-DF2": [10.5, 10.8, 11.0], "r²SCAN+rVV10": [10.4, 10.7, 10.9], "optB88-vdW": [10.7, 11.0, 11.2], "RPBE": [10.9, 11.2, 11.3], "range": [0.5, 0.5, 0.4], "range_without_RPBE": [0.3, 0.3, 0.3]}}, "backward": {"rev-vdW-DF2_zero_point_change_to_the_top_eV": 0.0, "rev-vdW-DF2_prefactor_over_the_top_at_300_°C_per_s": "1.5e+12", "log10_rate_constant_per_s": {"rev-vdW-DF2": [10.0, 10.4, 10.7], "r²SCAN+rVV10": [9.8, 10.2, 10.5], "optB88-vdW": [10.4, 10.7, 10.9], "RPBE": [9.2, 9.7, 10.1], "range": [1.2, 1.0, 0.8], "range_without_RPBE": [0.6, 0.5, 0.4]}}}, "in_rev-vdW-DF2": {"apart": {"Al(Me-amd)I*": "Al to 2 Al and 2 Co; I to 2 Al and 2 Co", "Al(Me-amd)*": "Al to 2 Al and 2 Co", "I*": "I to 2 Al and 2 Co"}, "along_the_path": {"before": {"eV_against_the_top_on_the_structures_mesh": -0.16, "parting_Al1–I17_Å": 3.46, "bonded": "Al to 2 Al and 2 Co; I to 2 Al and 2 Co"}, "top": {"eV_against_the_top_on_the_structures_mesh": 0.0, "parting_Al1–I17_Å": 4.53, "bonded": "Al to 2 Al and 1 Co; I to 2 Al and 2 Co"}, "after": {"eV_against_the_top_on_the_structures_mesh": -0.21, "parting_Al1–I17_Å": 5.67, "bonded": "Al to 2 Al and 2 Co; I to 2 Al and 2 Co"}}, "at_the_top": {"bonds_to_the_slab_Å": {"Al1–Co(s)": [2.19], "Al1–Al(s)": [3.07, 3.08], "I17–Co(s)": [2.64, 2.65], "I17–Al(s)": [3.06, 3.06]}, "own_bonds_Å": {"Al1–N6": 1.93, "C2–N6": 1.45, "Al1–C7": 2.34, "N6–C7": 1.34, "C7–C8": 1.49, "Al1–N12": 1.93, "C7–N12": 1.34, "N12–C13": 1.45}, "bader_charge_e": 0.6, "bader_charges_e": {"Al1": 1.89, "C2": 0.36, "N6": -1.37, "C7": 0.97, "C8": 0.01, "N12": -1.37, "C13": 0.36, "I17": -0.43}, "work_function_eV": {"clean": 5.0, "with_it": 3.26}, "d_band_centre_of_the_bonded_atoms_when_clean_eV": -0.72, "largest_move_of_a_slab_atom_Å": 0.12, "wavenumbers_cm-1": "30i 27 36 37 38 62 67 88 109 111 121 137 164 196 200 263 277 324 520 553 582 587 798 931 1009 1059 1087 1107 1127 1138 1250 1345 1382 1401 1417 1425 1440 1441 1442 1446 1491 1506 2895 2899 2940 2948 2951 3000 3002 3009 3057", "structure_Å": "Al1 0.00 0.00 1.96; C2 -1.60 1.96 3.91; H3 -1.10 2.95 4.02; H4 -2.37 2.07 3.14; H5 -2.10 1.72 4.87; N6 -0.68 0.93 3.50; C7 0.42 0.57 4.18; C8 0.82 1.17 5.49; H9 1.17 2.20 5.33; H10 -0.04 1.22 6.17; H11 1.64 0.60 5.96; N12 1.13 -0.33 3.48; C13 2.43 -0.85 3.87; H14 2.79 -1.50 3.06; H15 3.18 -0.05 4.00; H16 2.37 -1.44 4.79; I17 2.60 3.70 2.16; Al(s) -2.34 0.26 -0.04; Al(s) 1.01 -2.11 -0.04; Co(s) 0.13 0.20 -0.22; Al(s) 0.88 4.91 -0.06; Al(s) 4.32 2.48 -0.06; Co(s) 3.39 4.81 -0.11; Co(s) 1.82 2.59 -0.12"}}, "doubts": ["Some of these results are doubtful; see the notes after them."], "notes_on_the_results": {"doubts": ["Al(Me-amd)I* is 0.37 eV higher in rev-vdW-DF2 in the lowest pose found with no bond past the usual limit."]}, "run_times": ["a search for a fragment's poses with the learned potential PET-MAD (81 atoms): 638 s on 16 vCPUs (AMD EPYC).", "a search for a step's saddles with the learned potential PET-MAD, 2 runs (81 atoms): 869 to 1,150 s each on 16 vCPUs (AMD EPYC, Intel Xeon).", "rev-vdW-DF2 search for a saddle and its ends in our DFT code, with the learned potential PET-MAD choosing the steps, 6 runs (81 atoms): 91 to 1,180 s each on 16 vCPUs (AMD EPYC, Intel Xeon).", "rev-vdW-DF2 relaxation of a slab in our DFT code (64 atoms): 17 s on 16 vCPUs (AMD EPYC).", "rev-vdW-DF2 single point on a slab in our DFT code, with a search for lower electronic states, 3 runs (64 to 81 atoms): 11 to 357 s each on 16 vCPUs (AMD EPYC).", "r²SCAN+rVV10 single point on a slab in our DFT code, with a search for lower electronic states, 2 runs (64 to 81 atoms): 66 to 226 s each on 16 vCPUs (AMD EPYC, Intel Xeon).", "optB88-vdW single point on a slab in our DFT code, with a search for lower electronic states, 2 runs (64 to 81 atoms): 23 to 47 s each on 16 vCPUs (AMD EPYC, Intel Xeon).", "RPBE single point on a slab in our DFT code, with a search for lower electronic states, 2 runs (64 to 81 atoms): 18 to 41 s each on 16 vCPUs (AMD EPYC).", "searches for saddles and their ends with a learned potential, and not DFT (81 atoms): 9 s on one shared H100.", "rev-vdW-DF2 force constants of an adsorbate by finite differences in our DFT code, 3 runs (81 atoms): 315 to 805 s each on 16 vCPUs (AMD EPYC, Intel Xeon)."]}